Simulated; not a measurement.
{"formula": "Mg2Ir2In", "space_group": "Immm", "property": "electric field gradients and quadrupole couplings", "method": {"name": "r²SCAN", "program": "dft", "known_error": "These runs use's own PAW data, which differ from the ground state's."}, "notes": ["The gradients are for atoms at rest. Vzz is the tensor's principal value of largest size. A coupling is the size of eQVzz/h, for the isotope's tabulated quadrupole moment Q (Stone, IAEA, INDC(NDS)-0833, 2021).", "Spin–orbit coupling is left out, which can move the gradients at and beside Ir and In. In our tests it moved some heavy elements' by next to nothing, and Bi's in Bi₂Se₃ by over half."], "caution": "Some of these results are doubtful; see the notes after them.", "values": {"sites": {"Mg": {"Vzz_1e21_V_per_m2": -1.52, "asymmetry": 0.55, "isotope": "25Mg", "quadrupole_coupling_size_MHz": 7.32, "highest_NQR_line_MHz": 2.08}, "Ir": {"Vzz_1e21_V_per_m2": -28.1, "asymmetry": 0.32, "Vzz_axis": "along b (towards a neighbouring Ir)", "isotope": "191Ir", "quadrupole_coupling_size_MHz": 555, "highest_NQR_line_MHz": 282}, "In": {"Vzz_1e21_V_per_m2": 31.0, "asymmetry": 0.68, "isotope": "115In", "quadrupole_coupling_size_MHz": 579, "highest_NQR_line_MHz": 92.8}}}, "structure": {"cell": {"a": 4.207, "b": 5.76, "c": 7.449}, "sites": [["Mg", "4i", 0, 0, 0.3008], ["Ir", "4g", 0, 0.2839, 0], ["In", "2b", 0, 0.5, 0.5]], "relaxed_in": "r²SCAN", "starting_structure": "a calculated one from the Alexandria database"}, "ground_state": {"method": "r²SCAN", "program": "dft", "energy_above_hull_meV_per_atom": 66, "magnetic_order": "none"}, "notes_on_the_results": {"notes": ["By Löwdin's projections in the DFT code, Ir's d orbitals hold 8.44 electrons, and dxy + dx²−y² − (dxz + dyz)/2 − dz² is +0.31, with z along the axis of Vzz. These counts move charge from anions to cations, so they compare only between sites with like neighbours, and to about 0.03 electron. A positive imbalance makes Vzz more positive, but uneven p orbitals, which aren't counted, often outweigh it.", "The gradient at Ir is less sure than the known error says.", "At Mg and In, a coarser mesh of k-points may change the gradient by up to a quarter, or by 0.04 × 10²¹ V/m² where it is small."]}, "run_times": {"this_property": ["r²SCAN single point with electric field gradients (5 atoms, 4,800 k-points): 46 s on 4 vCPUs (Intel Xeon).", "r²SCAN single point with electric field gradients on a coarser k-mesh as a check (5 atoms, 2,025 k-points): 45 s on 4 vCPUs (Intel Xeon).", "r²SCAN single point (5 atoms, 1,152 k-points): 28 s on 4 vCPUs (Intel Xeon).", "Together these used 7.9 vCPU-minutes."]}}